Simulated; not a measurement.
{"formula": "GdB3O6", "space_group": "C2/c", "property": "Bader charges", "method": {"name": "r²SCAN, with Bader's analysis of the density", "program": "our DFT code", "known_error": "In our tests on over 100 crystals, our DFT code's and VASP's mean charges of an element differed by 0.01 e in the median, and by about 0.3 e at most, in perchlorates, where our DFT code's match a calculation with all the electrons."}, "notes": ["Sites are numbered by element in the order of the structure's list, and are given only where an element's atoms differ by 0.05 e or more.", "A Bader charge is not an oxidation state: in a salt it's usually smaller, and in an alloy it also counts how the atoms share the space.", "Our own script averages the atoms' charges, and gives any maximum of the density on a bond between two like atoms of a non-metal or metalloid to those atoms.", "The remaining notes are on the crystal's structure and ground state.", "The gap in r²SCAN is typically 20 to 30% too narrow, by our tests.", "r²SCAN can choose the wrong magnetic order, or give one to a crystal that really has none."], "caution": "The crystal's structure or ground state is in some doubt; see the notes after the results.", "values": {"mean_charges_e": {"Gd": 2.3, "B": 2.44, "O": -1.6}, "charges_of_unlike_sites_e": {"O1": -1.64, "O2": -1.63, "O3": -1.55}, "mean_basin_volumes_Å3": {"Gd": 13.9, "B": 1.4, "O": 13.3}}, "structure": {"cell": {"a": 9.686, "b": 8.031, "c": 6.251, "beta": 126.31}, "sites": [["Gd", "4e", 0, 0.2021, 0.25], ["B", "4e", 0, 0.7794, 0.25], ["B", "8f", 0.2255, 0.4354, 0.0879], ["O", "8f", 0.1014, 0.3136, -0.0048], ["O", "8f", 0.1048, 0.1106, 0.7079], ["O", "8f", 0.2009, 0.408, 0.5046]], "relaxed_in": "r²SCAN", "starting_structure": "a measured one from the Crystallography Open Database"}, "ground_state": {"method": "r²SCAN", "program": "our DFT code", "energy_above_hull_meV_per_atom": 2, "magnetic_order": "ferromagnetic", "kind_of_order_is_decided_in_this_method": false}, "notes_on_the_results": {"notes": ["The remaining notes are on the crystal's structure and ground state.", "The magnetic order is undecided, since the lowest states are too close to rank with confidence.", "The gap depends on the order: in r²SCAN and on the same k-points, another state, with opposed spins and no net moment, has a gap that is 0.08 eV wider."]}, "run_times": {"this_property": ["Our DFT code, r²SCAN single point with Bader charges (20 atoms, 6×6×6 k-mesh, spin-polarised): 52 s on 16 vCPUs (AMD EPYC)."]}}